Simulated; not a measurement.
{"material": "amorphous Zr₆₀Nb₄₀ oxide", "nominal_atomic_percent": {"Nb": 12.5, "O": 68.75, "Zr": 18.75}, "how_its_cells_were_made": "The learned potential PET-MAD-S 1.6 cooled 6 melts of about 96 atoms (starting temperature 3400 to 4200 K) at 74 to 92 K/ps, with its pressure corrected to DFT's, to 45% of their starting temperature, and then to 300 K in a few ps. VASP, in r²SCAN+rVV10 without spin, then relaxed each glass's atoms and volume at 0 K. Springs kept the hot anions from pairing. So fast a quench leaves more disorder than a real glass has, and the composition may really crystallise or unmix.", "cell": "Number 5 of 6. One cell's values scatter about the glass's.", "atoms_in_the_cell": {"Nb": 12, "O": 66, "Zr": 18}, "structure": {"method": "A learned potential's quench, last relaxed in r²SCAN+rVV10 by our DFT code.", "cubic_cell_side_angstrom": 10.717, "positions_angstrom": {"Nb": [[4.2, 4.76, 2.42], [7.82, 1.68, 8.6], [4.27, 1.75, 8.2], [7.77, 5.61, 2.35], [8.69, 9.42, 8.37], [6.9, 3.07, 5.12], [8.63, 4.4, 7.47], [5.58, 10.61, 10.67], [7.15, 6.72, 5.72], [0.2, 10.29, 5.77], [2.16, 7.39, 4.39], [0.92, 7.96, 10.59]], "O": [[3.97, 7.69, 4.55], [9.64, 2.97, 8.49], [5.26, 10.18, 3.99], [7.91, 9.52, 2.88], [5.31, 8.95, 1.08], [1.59, 1.71, 1.7], [7.4, 10.07, 10.43], [10.01, 0.4, 1.1], [5.74, 6.77, 7.11], [6.02, 1.33, 9.2], [1.31, 10.48, 7.38], [8.65, 4.9, 0.87], [7.91, 2.36, 6.62], [5.26, 2.76, 6.82], [1.34, 6.34, 5.87], [2.62, 7.5, 0.31], [5.19, 3.37, 4.18], [3.76, 0.64, 9.86], [7.79, 7.3, 1.31], [0.03, 3.7, 3.25], [9.18, 5.74, 8.57], [6.29, 6.05, 9.92], [9.49, 5.93, 3.17], [0.68, 0.13, 3.73], [3.85, 6.08, 9.2], [9.44, 0.49, 8.84], [9.84, 9.02, 7.02], [6.77, 6.6, 3.96], [4.3, 10.64, 7.44], [6.77, 1.42, 4.16], [3.11, 1.89, 4.25], [8.94, 6.19, 5.93], [0.39, 3.57, 0.41], [7.91, 4.03, 3.99], [7.16, 3.74, 8.64], [6.88, 4.78, 6.39], [9.14, 10.61, 5.22], [0.42, 1.52, 5.8], [7.28, 10.53, 7.65], [4.09, 3.34, 9.35], [5.86, 0.93, 1.39], [10.0, 3.9, 6.25], [3.83, 5.06, 6.87], [4.43, 6.65, 1.91], [3.43, 5.11, 4.04], [8.22, 2.09, 10.38], [4.07, 2.89, 1.73], [3.49, 10.67, 2.19], [1.18, 8.8, 5.18], [1.32, 2.02, 9.39], [2.49, 4.75, 1.27], [1.54, 9.88, 10.46], [2.8, 2.28, 7.11], [10.59, 6.39, 0.17], [6.86, 8.65, 5.83], [1.31, 7.88, 8.71], [0.03, 8.71, 1.55], [4.84, 8.93, 9.43], [2.29, 8.6, 2.84], [6.11, 4.73, 2.04], [3.46, 8.21, 7.36], [1.35, 4.66, 8.16], [9.46, 8.49, 10.01], [1.54, 3.74, 5.34], [7.43, 8.0, 8.55], [1.17, 6.17, 3.28]], "Zr": [[0.83, 2.88, 7.46], [0.23, 5.1, 1.69], [1.4, 10.35, 1.87], [5.45, 8.79, 7.48], [4.76, 1.36, 3.11], [5.34, 4.89, 8.3], [4.71, 7.2, 10.67], [4.31, 8.83, 2.85], [2.36, 6.3, 7.74], [3.58, 3.56, 5.55], [7.34, 10.22, 4.56], [1.13, 2.13, 3.93], [2.61, 9.71, 8.57], [2.48, 2.93, 0.27], [10.21, 1.88, 10.44], [8.31, 6.63, 10.14], [8.85, 9.47, 1.17], [10.64, 5.19, 4.81]]}}, "density": {"method": "The volume that VASP's r²SCAN+rVV10 gave after the learned potential's quench.", "known_error": "It was 4% from the measured density (root mean square) in 45 oxide glasses and dense films.", "g_per_cm3": 5.14}, "thermal_conductivity": {"method": "Calculated by the harmonic theory of Allen and Feldman, in r²SCAN+rVV10 without spin, by our plane-wave PAW DFT code. That relaxed the cell's atoms again at its volume, to 0.003 eV/Å, and found its force constants by perturbation theory, at 500 eV and Γ. They were interpolated to 4×4×4 wavevectors, with the long-ranged forces of the Born charges. A mode's diffusivity sums its couplings to the others by the heat flux, and we gave that sum's delta function a Gaussian's standard deviation of 1.2 meV, which is four spacings of the lower half of the modes. The modes have Bose–Einstein statistics, and the structure is frozen at every temperature. Anharmonicity, the long free paths of sound waves, any electrons' heat and a film's interfaces are left out.", "known_error": "It usually reads low, and it failed its check on films. For about 55 bulk oxide glasses at room temperature, it gave a median 0.8 of the measured value, and 0.65 to 1.1 for eight in ten. About a quarter of those were measured as diffusivities, which we multiplied by our own heat capacities. For 19 oxide and nitride films the median was 0.8 too, but that range was 0.5 to 1.6, and it predicted the changes between one laboratory's films no better than assuming none. In–Zn and In–Ga–Zn oxides read 0.45 to 0.75, and no oxide of Hf or Zr could be checked. Other temperatures are nearly unchecked, and the cold values can be much lower still, as Si₃N₄'s was at 100 K.", "at_300_k_w_per_m_k": 0.936, "along_x_y_and_z_at_300_k_w_per_m_k": [0.933, 1.0, 0.872], "by_temperature_w_per_m_k": {"100 K": 0.44, "150 K": 0.631, "200 K": 0.769, "250 K": 0.866, "300 K": 0.936, "400 K": 1.02, "500 K": 1.07, "600 K": 1.1}}, "dielectric_response": {"method": "Perturbation theory in r²SCAN+rVV10 by our DFT code, on a shifted 2×2×2 mesh, with the ions' part from the harmonic modes at Γ. One soft mode can dominate that part in a cell.", "known_error": "These weren't themselves checked against measurements. In 356 oxide cells both constants were a median 2% above those of a method in VASP, whose static constant erred by about 25% against measured oxides. That one was 1.6 to 1.8 times too high for five of nine films with much La or Zr, and only 0.4 to 0.6 of the four highest measured constants, those of Nb₂O₅, SrTa₂O₆, LaLuO₃ and a bismuth borate.", "electronic_dielectric_constant": 4.82, "static_dielectric_constant": 34.9, "mean_born_charges_e": {"Nb": 6.1, "O": -2.58, "Zr": 5.39}}, "run_times": ["r²SCAN+rVV10 relaxation, perturbation theory with a field and Allen–Feldman sums in our DFT code (96 atoms): 397 s on 16 vCPUs (AMD EPYC)."]}